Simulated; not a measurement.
{"formula": "Hf2AgIn", "space_group": "P4/mmm", "property": "relaxed structure and formation energy", "method": {"name": "r²SCAN", "program": "dft", "known_error": "On alloys and other crystals with few anions or none in our tests, it missed measured formation enthalpies by 0.05 eV per atom and volumes by 1.5% on average. Its competing phases and elements may have used any of our builds. Put on one zero, their energies agreed within 0.13 meV per atom in nine of ten, but about one magnetic run in fifty ended in another state."}, "notes": ["A learned potential took the relaxation's first steps, and DFT finished it. No distortion of lower symmetry was looked for, except any that an order of spins or orbitals brings, so the crystal may be unstable against one.", "The values with spin–orbit coupling rest on a further run, with no atom moved. All the others leave it out.", "The hull is built from a list of measured and predicted phases of these elements, in the same method. Most of those were relaxed by a learned potential and then loosely by DFT, which in a few left the potential's cell as it was.", "In our tests the cohesive energies of 22 transition metals missed by 0.4 eV per atom on average, and a compound carries its elements' errors in proportion.", "The states at the Fermi level are averaged over about 0.1 eV.", "The formation energy is relative to hcp Hf, fcc Ag and tetragonal In.", "Our list of phases has no other structure of this formula, so none was compared."], "structure": {"cell": {"a": 3.097, "c": 8.453}, "sites": [["Hf", "2g", 0, 0, 0.2396], ["Ag", "1c", 0.5, 0.5, 0], ["In", "1d", 0.5, 0.5, 0.5]], "relaxed_in": "r²SCAN", "before_relaxation": {"source": "a calculated one from the Alexandria database", "space_group": "P4/mmm", "cell": {"a": 3.103, "c": 8.545}, "sites": [["Hf", "2g", 0, 0, 0.2413], ["Ag", "1c", 0.5, 0.5, 0], ["In", "1d", 0.5, 0.5, 0.5]]}}, "values": {"formation_energy_eV_per_atom": -0.089, "energy_above_hull_meV_per_atom": 94, "cohesive_energy_eV_per_atom": 4.59, "band_gap_eV": 0.0, "states_at_fermi_level_per_eV_per_atom": 0.7, "unenhanced_sommerfeld_coefficient_mJ_per_K2_per_mol_of_atoms": 1.66, "density_g_per_cm3": 11.87, "volume_Å3_per_atom": 20.26, "magnetic_order": "none", "formation_energy_with_spin_orbit_eV_per_atom": -0.089, "band_gap_with_spin_orbit_eV": 0.0, "states_at_fermi_level_with_spin_orbit_per_eV_per_atom": 0.72, "dimensions_of_bonding": 3, "is_polar": false, "nearest_neighbours_Å": {"Hf–Ag": 2.98, "In–In": 3.1}, "neighbours": {"Hf": "4 Ag at 2.98 Å, 4 Hf at 3.10 Å and 4 In at 3.11 Å [cuboctahedron]", "Ag": "8 Hf at 2.98 Å and 4 Ag at 3.10 Å [cuboctahedron]", "In": "4 In at 3.10 Å and 8 Hf at 3.11 Å [cuboctahedron]"}, "lowest_mixture_of_other_formulas": [{"formula": "HfAg", "space_group": "P4/nmm", "share_of_atoms": 0.5, "formation_energy_eV_per_atom": -0.11, "structure_is_from": "the Materials Project"}, {"formula": "HfIn", "space_group": "P4/mmm", "share_of_atoms": 0.5, "formation_energy_eV_per_atom": -0.257, "structure_is_by_analogy": true}], "energy_above_that_mixture_meV_per_atom": 94}, "notes_on_the_results": {"notes": ["No lower state came from starting with parallel or opposed spins. The first, coarse run had moments, which died in the relaxation."]}, "run_times": {"relaxation_and_ground_state": ["The learned potential PET-MAD, first guess at the structure, which DFT may not use (4 atoms): 11 s on 4 vCPUs (AMD EPYC).", "r²SCAN single point, 16 runs: from 4 s (4 atoms, 384 k-points, light settings) to 16 s (8 atoms, 256 k-points, spin-polarised, light settings) on 4 vCPUs (AMD EPYC), summing to 2.4 min.", "r²SCAN relaxation, 2 runs (4 atoms, 432 k-points, spin-polarised, 5 steps): 13 to 14 s each on 4 vCPUs (AMD EPYC).", "r²SCAN relaxation (4 atoms, 2,560 k-points, 5 steps): 19 s on 16 vCPUs (Intel Xeon).", "r²SCAN single point with band energies (4 atoms, 588 k-points, bands at 247 k-points): 7 s on 4 vCPUs (AMD EPYC).", "r²SCAN single point with density of states (4 atoms, 2,000 k-points): 14 s on 4 vCPUs (AMD EPYC).", "r²SCAN+SOC single point with density of states (4 atoms, 2,000 k-points): 17 s on 16 vCPUs (AMD EPYC).", "Together these used 23 vCPU-minutes."]}}